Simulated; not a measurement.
{"step": "CH2CHCH2* → CH2CHCH* + H*", "face": "Ir(111)", "about": "Part of a network of reactions for the thermal atomic layer deposition of Ir on itself. The slab was cut from the crystal at rev-vdW-DF2's lattice (a = 3.859 Å), and is 11.1 Å thick, with its lowest 67% of atoms held. In rev-vdW-DF2's tests of this slab with Cl, CO and an adatom, a finer k-mesh than the energies' moved an energy of adsorption by up to 0.02 eV (1.0%), a wider cell (where the site was the same) by 0.05 eV (2.3%), and more held layers by 0.06 eV (2.9%), where the percentages are of those energies' mean size.", "method": "Plane-wave PAW DFT in our DFT code. rev-vdW-DF2 made the structures and vibrations, from starts that learned potentials proposed, and r²SCAN+rVV10, optB88-vdW and RPBE are single points on those structures. optB88-vdW is close kin to rev-vdW-DF2, so their agreement shows little, and RPBE has no dispersion, so it binds large fragments too weakly. A star marks what is adsorbed. Each fragment is alone in its cell on a clean face, where a film that grows is crowded and rough. Energies are electronic, with no zero-point energy unless they say so. The slab is Ir96, with its lowest 64 atoms held, in a cell of 1.03 nm² by 27.5 Å, with a dipole correction. Its k-mesh is 2×2 shifted for structures and 3×3 shifted for energies, which are extrapolated from a Gaussian smearing of 0.2 eV. Each energy had a search for lower electronic states. rev-vdW-DF2's also tested for a magnet, and the other methods have spin only where it found one. Wavenumbers are with the slab held still, so by the reduced mass the stretch of a bond to one of its atoms is too low, by up to about half where that atom is much the lighter. Reactants and products are each at their lowest found, and apart, from runs that aren't among those timed here. Atoms count as bonded within 1.22 times the sum of their covalent radii plus 0.1 Å, and hollows of different stacking aren't told apart.", "search": "The learned potential PET-MAD began 18 scans and 40 guesses with the bonds half made, and refined the lowest, which it also tried at 24 other places. Another learned potential climbed from 32 copies of the lowest tops. DFT tried 1 of the lowest paths, and a lower one may exist. Moves between sites and conformers are taken to be faster than the step. One calculator jumped between all these structures, which is the likely cause of any warning on its trajectory's energy.", "known_errors": ["Against 15 barriers of small molecules on Ru, Rh, Ir and NiAl, derived from measurements (three are those of functionals that match molecular beams, one of them RPBE), the mean absolute error was 0.41 eV (46% of the mean size) in rev-vdW-DF2, 0.50 (55%) in r²SCAN+rVV10, 0.35 (39%) in optB88-vdW and 0.16 (18%) in RPBE. On average rev-vdW-DF2 put the 7 from the gas 0.56 eV (77%) too low, the 5 splittings on the surface 0.29 eV (31%) too low and the 3 recombinations 0.28 eV (22%) too high. In rev-vdW-DF2, 29 differences between them of over 0.2 eV (0.87 on average) were 58% off, and 86% had the right sign. So rev-vdW-DF2 missed our pass mark (0.2 eV and 25%, with differences under 50% off and 85% right in sign). RPBE met it. Trends between faces are barely tested. No measured case had a halogen, a precursor or a large ligand, or was on Mo or a silicide.", "A random 162 steps were searched again on PET-MAD alone, about three times as hard and from another seed. In rev-vdW-DF2 its top was over 0.1 eV lower (about 14% of a typical barrier) in 24, and that much higher in 11. Only 10 of the lower ones were converged saddles that lead to the products, and those were at most 0.5 eV lower.", "As a test of the program alone, VASP made r²SCAN+rVV10 single points on the same structures for 1099 steps of smaller fragments without spin. Its barriers differed from our DFT code's by a mean 0.004 eV (0.6% of their mean size), and by at most 0.03."], "outcome": "The top is a saddle that was converged on DFT's forces, with a negative curvature along its mode. DFT relaxations from its two sides gave the structures before and after it. Those could stop at 0.05 eV/Å, so either may be a shelf and no true minimum.", "top_above_the_reactants_eV": {"rev-vdW-DF2": 0.47, "r²SCAN+rVV10": 0.43, "optB88-vdW": 0.59, "RPBE": 0.57, "range": "0.16 eV, 31% of their mean size (0.16 eV without RPBE)"}, "reaction_energy_eV": {"rev-vdW-DF2": -0.1, "r²SCAN+rVV10": -0.18, "optB88-vdW": -0.02, "RPBE": -0.01, "range": "0.17 eV, of values near zero (0.16 eV without RPBE)", "signs": "too near zero to tell"}, "rates": {"about": "By transition-state theory, at kT/h over the highest in free energy of the top and the two sides, with no tunnelling, diffusion or count of equivalent paths. Where two fragments meet, a constant is per site, and is to be multiplied by both coverages. The adsorbate's atoms vibrate harmonically on a rigid slab, with imaginary modes and those under 50 cm⁻¹ raised to that, which understates the entropy of what is loosely bound.", "°C": [200, 300, 400], "forward": {"rev-vdW-DF2_zero_point_change_to_the_top_eV": -0.14, "rev-vdW-DF2_prefactor_over_the_top_at_300_°C_per_s": "1.3e+12", "log10_rate_constant_per_s": {"rev-vdW-DF2": [8.6, 9.2, 9.7], "r²SCAN+rVV10": [9.0, 9.6, 10.0], "optB88-vdW": [7.3, 8.2, 8.8], "RPBE": [7.5, 8.3, 8.9], "range": [1.7, 1.4, 1.2], "range_without_RPBE": [1.7, 1.4, 1.2]}}, "backward": {"rev-vdW-DF2_zero_point_change_to_the_top_eV": 0.0, "rev-vdW-DF2_prefactor_over_the_top_at_300_°C_per_s": "5.4e+12", "log10_rate_constant_per_s": {"rev-vdW-DF2": [6.6, 7.7, 8.5], "r²SCAN+rVV10": [6.3, 7.4, 8.2], "optB88-vdW": [6.3, 7.5, 8.3], "RPBE": [6.6, 7.6, 8.4], "range": [0.3, 0.3, 0.3], "range_without_RPBE": [0.3, 0.3, 0.3]}}}, "in_rev-vdW-DF2": {"apart": {"CH2CHCH2*": "C to 1 Ir (×2)", "CH2CHCH*": "C to 2 Ir; C to 1 Ir (×2)", "H*": "H to 1 Ir"}, "along_the_path": {"before": {"eV_against_the_top_on_the_structures_mesh": -0.48, "parting_C6–H7_Å": 1.09, "bonded": "C to 1 Ir (×3)"}, "top": {"eV_against_the_top_on_the_structures_mesh": 0.0, "parting_C6–H7_Å": 1.47, "bonded": "C to 1 Ir (×2); C to 2 Ir; H to 1 Ir"}, "after": {"eV_against_the_top_on_the_structures_mesh": -0.4, "parting_C6–H7_Å": 2.73, "bonded": "C to 1 Ir (×2); C to 2 Ir; H to 2 Ir"}}, "at_the_top": {"bonds_to_the_slab_Å": {"C1–Ir(s)": [2.12], "C4–Ir(s)": [2.19], "C6–Ir(s)": [2.11, 2.19], "H7–Ir(s)": [1.67]}, "own_bonds_Å": {"C1–H2": 1.1, "C1–H3": 1.1, "C1–C4": 1.49, "C4–H5": 1.1, "C4–C6": 1.44, "C6–H8": 1.1}, "bader_charge_e": -0.18, "bader_charges_e": {"C1": -0.1, "H2": 0.03, "H3": 0.03, "C4": -0.05, "H5": 0.06, "C6": -0.25, "H7": 0.03, "H8": 0.07}, "work_function_eV": {"clean": 5.75, "with_it": 4.94}, "d_band_centre_of_the_bonded_atoms_when_clean_eV": -2.13, "largest_move_of_a_slab_atom_Å": 0.16, "wavenumbers_cm-1": "730i 164 173 268 409 463 525 566 613 716 838 919 933 1033 1055 1114 1190 1326 1398 1899 2938 2958 3011 3023", "structure_Å": "C1 0.00 0.00 2.14; H2 0.60 0.79 2.62; H3 0.25 -0.98 2.57; C4 -1.46 0.28 2.17; H5 -2.08 -0.27 2.89; C6 -1.94 1.56 1.72; H7 -0.88 2.58 1.82; H8 -2.77 2.03 2.27; Ir(s) 0.48 0.06 0.07; Ir(s) -2.29 0.08 0.15; Ir(s) -0.92 2.52 0.15"}}, "run_times": ["a search for a fragment's poses with the learned potential PET-MAD (104 atoms): 536 s on 16 vCPUs (AMD EPYC).", "a search for a step's saddles with the learned potential PET-MAD (104 atoms): 624 s on 16 vCPUs (AMD EPYC).", "rev-vdW-DF2 search for a saddle and its ends in our DFT code, with the learned potential PET-MAD choosing the steps (104 atoms): 1,030 s on 16 vCPUs (AMD EPYC).", "rev-vdW-DF2 relaxation of a slab in our DFT code (96 atoms): 58 s on 16 vCPUs (AMD EPYC).", "rev-vdW-DF2 single point on a slab in our DFT code, with a search for lower electronic states, 3 runs (96 to 104 atoms): 30 to 809 s each on 16 vCPUs (AMD EPYC).", "r²SCAN+rVV10 single point on a slab in our DFT code, with a search for lower electronic states, 2 runs (96 to 104 atoms): 206 to 398 s each on 16 vCPUs (AMD EPYC).", "optB88-vdW single point on a slab in our DFT code, with a search for lower electronic states, 2 runs (96 to 104 atoms): 52 to 114 s each on 16 vCPUs (AMD EPYC).", "RPBE single point on a slab in our DFT code, with a search for lower electronic states, 2 runs (96 to 104 atoms): 39 to 82 s each on 16 vCPUs (AMD EPYC).", "searches for saddles and their ends with a learned potential, and not DFT (104 atoms): 18 s on one shared H100.", "rev-vdW-DF2 force constants of an adsorbate by finite differences in our DFT code, 2 runs (104 atoms): 816 to 887 s each on 16 vCPUs (AMD EPYC)."]}